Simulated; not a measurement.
{"formula": "Ru5Ga6", "space_group": "Immm", "property": "Mössbauer parameters", "of": {"nucleus": "99Ru"}, "method": {"name": "r²SCAN", "program": "dft", "known_error": "In our tests its isomer shifts missed 11 measured ones by 0.06 mm/s on average, of a range of 1.9."}, "notes": ["The parameters are for atoms at rest. Velocities are for the γ ray of 89.4 keV. The coupling is eQVzz, for the excited level's tabulated quadrupole moment Q of +231 mb (Stone, IAEA, INDC(NDS)-0833, 2021). A site's number counts its element's sites in the structure's order.", "The isomer shift is against Ru metal, from the density at the nucleus by a straight line that is fitted to the measured shifts of 11 sites. Four of those are complex ions, which we calculated in salts of our own choice. We haven't compared this nucleus's calculated couplings with measured ones."], "caution": "Some of these results are doubtful; see the notes after them.", "structure": {"cell": {"a": 4.196, "b": 6.004, "c": 12.551}, "sites": [["Ru", "2a", 0, 0, 0], ["Ru", "4i", 0, 0, 0.3375], ["Ru", "4j", 0.5, 0, 0.1663], ["Ga", "4h", 0, 0.2481, 0.5], ["Ga", "8l", 0, 0.2524, 0.1645]], "relaxed_in": "r²SCAN", "starting_structure": "a calculated one from the Alexandria database"}, "values": {"sites": {"Ru1": {"isomer_shift_mm_per_s": -0.5, "quadrupole_coupling_mm_per_s": 0.37, "Vzz_1e21_V_per_m2": 4.77, "asymmetry": 0.07, "Vzz_axis": "along b"}, "Ru2": {"isomer_shift_mm_per_s": -0.57, "quadrupole_coupling_mm_per_s": -0.22, "Vzz_1e21_V_per_m2": -2.87, "asymmetry": 0.6, "Vzz_axis": "along b"}, "Ru3": {"isomer_shift_mm_per_s": -0.62, "quadrupole_coupling_mm_per_s": 0.07}}, "mean_isomer_shift_mm_per_s": -0.57}, "ground_state": {"method": "r²SCAN", "program": "dft", "energy_above_hull_meV_per_atom": 56, "magnetic_order": "none"}, "notes_on_the_results": {"notes": ["At Ru2, a coarser mesh of k-points changes the quadrupole coupling by 0.02 mm/s.", "At Ru3, a coarser mesh of k-points changes the quadrupole coupling by 0.02 mm/s.", "So its gradient, in 10²¹ V/m², isn't given as a value: Vzz = +0.85 along a and η = 0.03.", "By Löwdin's projections, Ru1's d orbitals hold 7.60 electrons, and dxy + dx²−y² − (dxz + dyz)/2 − dz² is −0.24, with z along the axis of Vzz; Ru2's d orbitals hold 7.59 electrons, and dxy + dx²−y² − (dxz + dyz)/2 − dz² is +0.08, with z along the axis of Vzz; Ru3's d orbitals hold 7.51 electrons, and dxy + dx²−y² − (dxz + dyz)/2 − dz² is 0.00, with z along the axis of Vzz. These counts move charge from anions to cations, so they compare only between sites with like neighbours, and to about 0.03 electron. A positive imbalance makes Vzz more positive, but uneven p orbitals, which aren't counted, often outweigh it."]}, "run_times": {"this_property": ["r²SCAN single point with electric field gradients (11 atoms, 1,125 k-points): 12 s on 16 vCPUs (AMD EPYC).", "r²SCAN single point with electric field gradients (11 atoms, 540 k-points): 30 s on 4 vCPUs (Intel Xeon).", "r²SCAN single point (11 atoms, 540 k-points): 36 s on 4 vCPUs (Intel Xeon).", "Together these used 7.6 vCPU-minutes."]}}